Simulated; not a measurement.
{"formula": "C12H12HoNaO12", "space_group": "C222_1", "property": "band gap", "method": {"name": "HSE06, without phonons or spin–orbit coupling", "program": "our DFT code", "known_error": "In our tests on six semiconductors with 4f electrons in the core, HSE06's gap was narrower than the measured one, mostly an edge of absorption, by 0.35 eV on average and by up to 0.6."}, "notes": ["Real 4f levels can lie within the gap, and absorb light below it.", "Coordinates of k are in the reciprocal axes of the conventional cell.", "The remaining notes are on the crystal's structure and ground state.", "Ho is calculated as trivalent, with its 4f electrons held in the core, so their moment and levels are left out. Its PAW file is pslibrary's, regenerated with an added f projector that was set by agreement with VASP."], "values": {"band_gap_eV": 3.76, "gap_type": "direct", "valence_top_at": "zone-boundary point k = (0, 1, 0)", "conduction_bottom_at": "zone-boundary point k = (0, 1, 0)", "least_direct_gap_eV": 3.76}, "structure": {"cell": {"a": 6.774, "b": 30.247, "c": 7.364}, "sites": [["Na", "4b", 0, 0.1421, 0.25], ["Ho", "4b", 0, 0.6957, 0.25], ["H", "8c", 0.1204, 0.1037, 0.5957], ["H", "8c", 0.1101, 0.3499, 0.3855], ["H", "8c", 0.1081, 0.0983, 0.912], ["H", "8c", 0.2232, 0.2919, 0.2287], ["H", "8c", 0.1841, 0.0302, 0.7612], ["H", "8c", 0.1841, 0.0521, 0.2433], ["C", "4b", 0, 0.4155, 0.25], ["C", "4b", 0, 0.4648, 0.25], ["C", "4b", 0, 0.5567, 0.25], ["C", "4b", 0, 0.6056, 0.25], ["C", "8c", 0.0918, 0.2869, 0.3124], ["C", "8c", 0.1093, 0.2434, 0.4128], ["C", "8c", 0.1787, 0.4663, 0.7458], ["C", "8c", 0.1783, 0.488, 0.2561], ["O", "8c", 0.0098, 0.1007, 0.5134], ["O", "8c", 0.0439, 0.242, 0.5714], ["O", "8c", 0.0769, 0.3209, 0.445], ["O", "8c", 0.1595, 0.3952, 0.2847], ["O", "8c", 0.1617, 0.3732, 0.7556], ["O", "8c", 0.1848, 0.2108, 0.331]], "relaxed_in": "r²SCAN+rVV10", "starting_structure": "a measured one from the Crystallography Open Database"}, "ground_state": {"method": "r²SCAN+rVV10", "program": "our DFT code", "energy_above_hull_meV_per_atom": 132, "band_gap_eV": 3.04, "magnetic_order_without_4f_moments": "none"}, "run_times": {"this_property": ["Our DFT code, HSE06 single point with band energies (76 atoms, 9 k-points, bands at 5 k-points): 8.4 min on 16 vCPUs (AMD EPYC)."]}}